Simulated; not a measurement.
{"formula": "Li2Nb4O11", "space_group": "C2/m", "property": "surface energy and band edges", "of": {"face": "(4 0 -3)", "termination": "O (out of NbO2), with Li at 0.38 Å, O (out of NbO2) at 0.90 Å, Nb at 1.50 Å, O at 1.72 Å, O at 2.07 Å, NbO (out of NbO2) at 3.48 Å, O at 3.74 Å, Li at 3.85 Å, O at 3.95 Å, O at 4.16 Å, NbO (out of NbO2) at 4.39 Å and Nb at 4.97 Å beneath it as cut"}, "method": {"name": "r²SCAN+rVV10 on a slab", "program": "dft"}, "notes": ["The cut isn't flat, but goes round some atoms.", "The slab is bare and stoichiometric. A learned potential (PET-OMat) chose its cut and starting positions, from which r²SCAN+rVV10 relaxed it, with its middle held.", "The remaining notes are on the crystal's structure and ground state.", "In a wide-gap oxide of Ti, V, Nb, Ta, Mo or W, the gap in r²SCAN+rVV10 is typically 0 to 15% below the measured edge of absorption, by our tests."], "caution": "Some of these results are doubtful; see the notes after them.", "values": {"surface_energy_J_per_m2": null, "ionisation_energy_eV": null, "electron_affinity_eV": null}, "structure": {"cell": {"a": 15.496, "b": 3.727, "c": 11.072, "beta": 133.59}, "sites": [["Li", "4i", 0.1476, 0, 0.8539], ["Nb", "4i", 0.1709, 0, 0.1832], ["Nb", "4i", 0.3867, 0, 0.6141], ["O", "2a", 0, 0, 0], ["O", "4i", 0.1585, 0, 0.3914], ["O", "4i", 0.2179, 0, 0.0765], ["O", "4i", 0.3433, 0, 0.4117], ["O", "4i", 0.3391, 0, 0.7653], ["O", "4i", 0.4564, 0, 0.2345]], "relaxed_in": "r²SCAN+rVV10", "starting_structure": "a calculated one from the Alexandria database", "slab": {"atoms": 51, "thickness_A": 10.4, "surface_cell": {"a": 3.73, "b": 18.01, "gamma": 95.9}}}, "ground_state": {"method": "r²SCAN+rVV10", "program": "dft", "energy_above_hull_meV_per_atom": 100, "magnetic_order": "none"}, "notes_on_the_results": {"notes": ["More than 3.5 Å below the face, neighbouring atoms move 0.6 Å against each other as the slab relaxes, so it may no longer be a piece of this crystal. So its figures are unreliable, and none is given as a value.", "The cut breaks 12.0 Li–O (2.49 Å) and 6.0 Nb–O (2.05 to 2.56 Å) bonds per nm², for the two new faces together.", "The remaining notes are on the crystal's structure and ground state.", "Another structure of this formula, one from the Materials Project in space group C2/c, lies 45 meV per atom below the crystal."], "on_the_method": {"known_error": "None applies, since it gives no value."}}, "run_times": {"this_property": ["The learned potential PET-OMat, first guess at the structure, which DFT may not use (17 atoms): 13 s on 4 vCPUs (AMD EPYC).", "The learned potential PET-OMat, screening and relaxations of candidate slabs, 4 runs (at most 128 atoms): from 2.3 min (1 face) to 16 min (15 faces) on 16 vCPUs (AMD EPYC), summing to 34 min.", "r²SCAN+rVV10 relaxation in a fixed cell, 5 runs (cell with vacuum): from 24 s (51 atoms, 5 k-points, 7 steps) to 80 s (153 atoms, 4 k-points, 9 steps) on 16 vCPUs (AMD EPYC), summing to 4.0 min.", "r²SCAN+rVV10 single point, 7 runs (cell with vacuum): from 16 s (51 atoms, 4 k-points) to 52 s (85 atoms, 12 k-points) on 16 vCPUs (AMD EPYC), summing to 3.8 min.", "r²SCAN+rVV10 single point, 3 runs (17 atoms): from 20 s (84 k-points) to 24 s (52 k-points) on 4 vCPUs, summing to 65 s.", "r²SCAN+rVV10 single point with band energies, 2 runs (cell with vacuum): 89 s (85 atoms, 12 k-points, bands at 24 k-points) and 2.0 min (153 atoms, 4 k-points, bands at 14 k-points) on 16 vCPUs (AMD EPYC).", "r²SCAN+rVV10 single point with band energies, 2 runs (17 atoms, bands at 1 k-point): 7 s (24 k-points) and 11 s (40 k-points) on 4 vCPUs (AMD EPYC).", "HSE06 single point with band energies (17 atoms, 24 k-points, bands at 4 k-points): 15 s on 16 vCPUs (AMD EPYC).", "HSE06 single point, 2 runs (4 k-points, cell with vacuum): 77 s (51 atoms) and 4.1 min (102 atoms) on 16 vCPUs (AMD EPYC).", "Together these used 14 vCPU-hours.", "These runs were for 3 cuts of its faces together."]}}